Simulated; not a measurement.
{"property": "capture of carriers at a defect's level", "host": "zinc-blende ZnS", "formula": "ZnS", "space_group": "F-43m", "defect": "an interstitial H", "symbol": "H_i", "level": "(0/-1)", "series": ["Capture at the levels of H_i in zinc-blende ZnS", "Capture at the (0/-1) level of H_i in zinc-blende ZnS, alone and with a neighbouring defect", "Capture at the (0/-1) level of interstitials in zinc-blende ZnS", "Capture at the (0/-1) level of interstitial H, in several hosts"], "method": "Every value is calculated by DFT, and not measured, in our plane-wave PAW DFT code. Each is under its method's name: the screened hybrid HSE06; DD-r²SCAN, which is r²SCAN with a share of 1/ε∞ = 0.184 of unscreened exact exchange; the middle-range hybrid HISS; or plain r²SCAN, whose gap is too narrow. The cell has 216 sites, on r²SCAN's lattice, with one mean-value k-point and smooth cutoffs centred on 480 eV (HSE06 and HISS) and 510 eV (DD-r²SCAN and r²SCAN). Each charge's start came from a search of many sites, shapes and spins in r²SCAN and HSE06, on an earlier build. HSE06 relaxed those starts. To find two states that a downhill path joins, one charge's structure is then given the other charge and relaxed. Each method relaxed both states at those spins, and followed each along the line through the minima, with closed shells kept unpolarised. Lower electronic states were searched for at both minima's structures, and not at the other points. The points take a looser SCF tolerance than the default, which moved a test's energy by under 0.2 meV. Where the carrier leaves its orbital on the defect, the difference of the two curves is extended as a straight line. Levels have Kumagai and Oba's correction (Phys. Rev. B 89, 195205), and count from that method's own band edges. The ions beyond the cell are added, as a second vibration that a point charge displaces, to the relaxation energies, Huang–Rhys factors, light, barriers and cross-sections. Cross-sections follow Alkauskas, Yan and Van de Walle (Phys. Rev. B 90, 075202), on each method's anharmonic curves. All take HSE06's electron–phonon coupling with the bands within 26 meV of the edge, uncorrected for the cell's charge, and a point charge's Sommerfeld factor at HSE06's harmonic mean mass. That analysis is by our own code. There is no spin–orbit coupling, dispersion term, vibrational entropy or narrowing of the gap by vibrations.", "lab_check": {"result": "This kind missed most of the marks that were set before it was compared with measurements. Only its levels passed. The figures are HSE06's, mostly for Si, Ge and GaN, and no gate oxide or silicon nitride was checked.", "levels": "Passed in HSE06 and DD-r²SCAN, and missed in the other two. 55 of 57 were found, and missed by 0.13 eV on average (10% of the gap), and by up to 0.67. DD-r²SCAN's missed by 0.13, HISS's by 0.18 and r²SCAN's by 0.28. Differences within a host missed by 0.14 eV, which is 90% of their mean size, though those over 0.2 eV had the right sign in 93% of pairs. The only three in oxides (Ga₂O₃ and ZnO) were all about 0.4 eV too shallow (34 to 71% of their depth). HSE06's gaps of GaN and AlN are 8% too narrow, and the other hybrids' 5 to 16% too wide. Oxides' gaps may be further off.", "relaxation_energies": "Missed. 20 were too large by 0.17 eV on average (53% of the measured mean), as an offset and not a factor, and the other hybrids' were larger still. In GaN about 0.07 eV of that comes from how the measured ones are defined. Changes within a host were good to 28%, and those over 0.1 eV had the right sign in 96% of pairs. Ten phonon energies were 37% too low, largely as they leave out the ions beyond the cell.", "light": "Missed. All 16 energies were too low, by 0.45 eV on average (17%; DD-r²SCAN's missed by 12% and HISS's by 11%) and by up to 1.3 in ZnO, though changes over 0.2 eV within a host all had the right sign. Ten widths in GaN were within 11% on average, but their order was unreliable.", "cross_sections": "Missed badly. 30 of 44 got a value. The 16 that release under three times their relaxation energy were off by a median factor of 10, and by up to 10⁵. The other 14 were off by a median factor of about 6,000, and by up to 10¹⁰ or more, nearly all too low, as were all 7 at attractive centres.", "barriers": "Missed. The cross-sections' own had a value for only 11, which missed by 0.02 eV on average, or as much as their size. Of the 16 classical barriers on the curves, 8 were under 0.1 eV, and the rest were 0.12 to 2.3 eV. So a high barrier or a small cross-section here doesn't show that the real capture is slow."}, "known_error": "A random sample, of 69 levels of 25 defects, was repeated in HSE06 in a cell about twice as large, at one k-point. In gaps over 2 eV the levels moved by 0.3% of the gap on average, the relaxation energies by 1.5% of their mean and the barriers by 5% of theirs. In narrower gaps those were 1.3%, 7% and 27%, the last mostly in a few cases. Cross-sections typically moved under twofold, but at worst by over 10⁵ (in Ge). By the later, fuller set of those repeats, about one in nine distances between the minima, and one in seven Huang–Rhys factors, moved by 10% or more. Searching 26 crossings in all coordinates changed their barriers by about 20% of their mean, and lowered 5 by over 0.1 eV. In a small cell, VASP's HSE06 repeated 172 sums of the two relaxation energies to 0.3% of their mean in the wider gaps, and to 0.5% in the narrower. In one more it ended in another electronic state, and was 55% higher. A barrier that rests on an extended curve is rough. Searching 61 defects again, with three times the random moves, found a lower state at 7 of their 183 stable charges (4%).", "definitions": "Q is the mass-weighted distance along the straight line from the higher charge's minimum (x = 0) to the lower's (x = 1). A charge's relaxation energy is its energy at the other's structure above its own minimum. Its phonon energy is from the cell's curvature along Q about that minimum, and its Huang–Rhys factor counts the phonons in its relaxation. A barrier on the curves is the least classical energy at which the two states meet, with the carrier at its band's edge. Tunnelling or a crossing off the line can make a real activation energy far lower, and a repulsive centre's field adds to it. Marcus's is (released − λ)²/4λ, for the mean relaxation energy λ, where the two are within twofold. A capture is inverted if it releases more than the final charge's relaxation energy. Light's energies are vertical ones, between the level and that band's edge. They're given where they lie in the gap and both charges keep the carrier on the defect, and don't show that it glows. A width is at half height, for a Gaussian. It takes one vibration along the line for all those in the cell, and so is narrower than they would give wherever soft and stiff ones both take part. A cross-section is for direct capture by many phonons alone, into one final structure, and is the coefficient over √(3kT/m), with the density-of-states mass. It leaves out capture through excited or hydrogen-like states, other vibrations, Auger capture and light, so a real one can be far larger. The carrier is taken to be in its band, though many oxides trap holes by themselves. A host's atom between the sites, with an empty site beside it, has sometimes just swung aside by about 1 Å, with its bonds whole. A small v is a vacancy.", "band_gap_eV": {"HSE06": 3.38, "DD-r²SCAN": 3.94, "HISS": 3.92, "r²SCAN": 2.71}, "level_above_valence_band_eV": {"HSE06": 1.68, "DD-r²SCAN": 1.95, "HISS": 2.01, "r²SCAN": 1.24}, "distance_between_the_minima_u½Å": {"HSE06": 5.73, "DD-r²SCAN": 5.98, "HISS": 6.04, "r²SCAN": 5.84}, "longest_move_of_an_atom_Å": {"HSE06": 0.43, "DD-r²SCAN": 0.46, "HISS": 0.47, "r²SCAN": 0.45}, "part_of_each_relaxation_energy_from_ions_beyond_the_cell_eV": 0.08, "states": [{"charge": 0, "net_spin_μB": 1, "structure_in_HSE06": "One H lies between the sites, with 4 Zn at 2.31 Å and 6 S at 2.72 Å.", "relaxation_energy_eV": {"HSE06": 0.9, "DD-r²SCAN": 0.98, "HISS": 1.09, "r²SCAN": 0.76}, "phonon_energy_meV": {"HSE06": 16, "DD-r²SCAN": 16, "HISS": 17, "r²SCAN": 15}, "Huang_Rhys_factor": {"HSE06": 54.0, "DD-r²SCAN": 57.0, "HISS": 61.0, "r²SCAN": 47.0}}, {"charge": -1, "net_spin_μB": 0, "structure_in_HSE06": "One H lies between the sites, with 2 Zn at 1.82 Å.", "relaxation_energy_eV": {"HSE06": 0.96, "DD-r²SCAN": 1.05, "HISS": 1.08, "r²SCAN": 0.93}, "phonon_energy_meV": {"HSE06": 19, "DD-r²SCAN": 20, "HISS": 20, "r²SCAN": 20}, "Huang_Rhys_factor": {"HSE06": 48.0, "DD-r²SCAN": 50.0, "HISS": 52.0, "r²SCAN": 45.0}}], "electron_capture": {"reaction": "H_i(0) + e⁻ → H_i(-1)", "centre": "neutral", "energy_released_eV": {"HSE06": 1.7, "DD-r²SCAN": 1.99, "HISS": 1.91, "r²SCAN": 1.47}, "Marcus's_barrier_eV": {"HSE06": 0.16, "DD-r²SCAN": 0.23, "HISS": 0.16, "r²SCAN": 0.12}, "emitted_light_eV": {"HSE06": 0.73, "DD-r²SCAN": 0.93, "HISS": 0.83, "r²SCAN": 0.54}, "its_width_at_0_K_eV": {"HSE06": 0.26, "DD-r²SCAN": 0.27, "HISS": 0.27, "r²SCAN": 0.25}, "absorbed_light_that_frees_the_carrier_eV": {"HSE06": 2.59, "DD-r²SCAN": 2.97, "HISS": 3.01, "r²SCAN": 2.23}, "direct_multiphonon_cross_section_at_300_K_cm²": {"HSE06": 1.3e-17, "DD-r²SCAN": 3e-20, "HISS": 7.4e-19, "r²SCAN": 3.7e-16}, "its_range_among_the_hybrids_in_decades": 2.6, "in_HSE06": {"coupling_eV_per_u½Å": 0.023, "coupling_taken_at": "H_i(-1)", "Sommerfeld_factor_at_300_K": 1.0, "coefficient_at_300_K_cm³_per_s": 3.3e-10, "cross_section_cm²": {"150 K": 3.4e-19, "450 K": 9.9e-17}, "its_activation_energy_near_300_K_eV": 0.14}}, "hole_capture": {"reaction": "H_i(-1) + h⁺ → H_i(0)", "centre": "attractive", "energy_released_eV": {"HSE06": 1.68, "DD-r²SCAN": 1.95, "HISS": 2.01, "r²SCAN": 1.24}, "barrier_rests_on_an_extended_curve_in": "HSE06, DD-r²SCAN and r²SCAN", "Marcus's_barrier_eV": {"HSE06": 0.15, "DD-r²SCAN": 0.21, "HISS": 0.19, "r²SCAN": 0.05}, "emitted_light_eV": {"HSE06": 0.78, "DD-r²SCAN": 0.96, "HISS": 0.91, "r²SCAN": 0.48}, "its_width_at_0_K_eV": {"HSE06": 0.26, "DD-r²SCAN": 0.26, "HISS": 0.28, "r²SCAN": 0.22}, "absorbed_light_that_frees_the_carrier_eV": {"HSE06": 2.65, "DD-r²SCAN": 3.0, "HISS": 3.09, "r²SCAN": 2.17}, "doubts_on_the_cross_section": "An attractive centre often captures much faster through its hydrogen-like states.", "direct_multiphonon_cross_section_at_300_K_cm²": {"HSE06": 6e-19, "DD-r²SCAN": 1.2e-21, "HISS": 4.9e-20, "r²SCAN": 4.6e-16}, "its_range_among_the_hybrids_in_decades": 2.7, "in_HSE06": {"coupling_eV_per_u½Å": 0.0047, "coupling_taken_at": "H_i(0)", "Sommerfeld_factor_at_300_K": 12.0, "coefficient_at_300_K_cm³_per_s": 6.9e-12, "cross_section_cm²": {"150 K": 2.6e-20, "450 K": 5.4e-18}, "its_activation_energy_near_300_K_eV": 0.14}}, "agreement_between_methods": {"the_level_lies": {"in the gap's lower half": "HSE06, DD-r²SCAN and r²SCAN", "in the gap's upper half": "HISS"}, "the_lower_barrier_on_the_curves_is": {"the electron's": "HSE06, DD-r²SCAN and HISS", "neither, within 0.05 eV or both too high": "r²SCAN"}, "the_electron's_capture_is": {"inverted": "HSE06, DD-r²SCAN, HISS and r²SCAN"}, "the_hole's_capture_is": {"inverted": "HSE06, DD-r²SCAN, HISS and r²SCAN"}, "range_of_λ_among_the_hybrids_as_percent_of_its_mean": 16}, "atoms_in_HSE06": {"orbital_that_takes_the_carrier": "By Löwdin's projections at x = 0.5 and one k-point, which can make like atoms differ, it has 56% on H1 (mostly s) and 6% on S1 (mostly p), and 1% on the half of the atoms that is furthest from the defect.", "bonds_and_near_distances_that_change_most_Å_from_0_to_-1": ["Zn1–H1 2.312 → 1.822", "Zn2–H1 2.312 → 1.824", "S8–Zn2 2.344 → 2.643", "Zn1–S7 2.344 → 2.642", "Zn3–S9 2.344 → 2.408", "Zn4–S10 2.344 → 2.407"], "columns": "atom | place at x = 0, in Å from the defect's middle | move to x = 1, in Å | moments at x = 0 and 1, in μB | Bader charges likewise", "nearest_atoms": ["H1 | 0.00 0.00 0.00 | 0.00 0.00 0.10 | 0.48 0.00 | -0.08 -0.53", "Zn1 | -1.33 -1.33 1.33 | 0.26 0.26 -0.23 | 0.04 0.00 | 0.98 1.00", "Zn2 | 1.34 1.33 1.33 | -0.26 -0.26 -0.23 | 0.04 0.00 | 0.98 1.00", "Zn3 | -1.33 1.33 -1.34 | 0.04 -0.04 0.06 | 0.04 0.00 | 0.98 1.00", "Zn4 | 1.34 -1.34 -1.34 | -0.04 0.04 0.06 | 0.04 0.00 | 0.98 1.00", "S1 | 0.00 0.00 2.72 | 0.00 0.00 0.18 | 0.05 0.00 | -0.97 -0.99", "S2 | -2.72 0.00 0.00 | -0.09 0.03 -0.02 | 0.05 0.00 | -0.97 -0.98", "S3 | 0.00 -2.72 0.00 | 0.03 -0.09 -0.02 | 0.05 0.00 | -0.97 -0.98", "S4 | 0.00 2.72 0.00 | -0.03 0.09 -0.02 | 0.05 0.00 | -0.97 -0.98", "S5 | 2.72 0.00 0.00 | 0.09 -0.03 -0.02 | 0.05 0.00 | -0.97 -0.98", "S6 | 0.00 0.00 -2.72 | 0.00 0.00 -0.02 | 0.05 0.00 | -0.97 -0.97", "S7 | -2.69 -2.69 2.69 | 0.08 0.08 -0.08 | 0.00 0.00 | -0.98 -0.98", "S8 | 2.69 2.69 2.69 | -0.08 -0.08 -0.08 | 0.00 0.00 | -0.98 -0.98", "S9 | -2.69 2.69 -2.69 | 0.01 -0.01 0.01 | 0.00 0.00 | -0.98 -0.98", "S10 | 2.69 -2.69 -2.69 | -0.01 0.01 0.01 | 0.00 0.00 | -0.98 -0.98"]}, "curves_in_HSE06": {"columns": "x | Q in u½Å | the cell's energy in eV above its own minimum, of H_i(0) | of H_i(-1). Brackets mark a point that the curve leaves out, as one charge's electrons are changing their state there or before it, and a dash one that wasn't obtained.", "points": ["-1.33 | -7.65 | 2.649 | 4.772", "-1.04 | -5.94 | 1.441 | 3.401", "-0.73 | -4.16 | 0.638 | 2.367", "-0.40 | -2.27 | 0.172 | 1.573", "0.00 | 0.00 | 0.000 | 0.880", "0.25 | 1.43 | 0.057 | 0.542", "0.50 | 2.87 | 0.217 | 0.270", "0.75 | 4.30 | 0.469 | 0.077", "1.00 | 5.73 | 0.815 | 0.000", "1.35 | 7.74 | 1.524 | 0.217", "1.56 | 8.95 | (2.154) | 0.648", "1.78 | 10.18 | – | 1.459", "1.97 | 11.30 | – | 2.673"]}, "host_crystal": {"primitive_cell_Å": ["2.6951 -2.6951 0.0000", "-2.6951 0.0000 -2.6951", "2.6951 2.6951 0.0000"], "supercell_matrix": [[-3, 0, 3], [-3, 0, -3], [-3, -6, -3]], "nearest_image_Å": 16.2, "means_over_directions_in_r²SCAN": {"optical_permittivity": 5.43, "static_permittivity": 8.53, "mean_longitudinal_optical_phonon_meV": 42}, "masses_of_one_band_and_valley_in_HSE06": {"electron": {"density_of_states": 0.2, "harmonic_mean": 0.2}, "hole": {"density_of_states": 1.0, "harmonic_mean": 0.39}}}, "notes_on_the_results": {"notes_with_values_in_HSE06_unless_they_name_another_method": ["H_i(0) is never the lowest charge (a negative U), by at least 0.52 eV: +1 and -1 are equal at 2.20 eV from the valence band's edge."]}, "run_times": ["HSE06 relaxation and search for lower electronic states in our DFT code, 3 runs (217 atoms): 38 to 55 s each on one H100.", "HSE06 in our DFT code: both charges' relaxations, the points of both curves, and the searches for lower electronic states (217 atoms): 365 s on one H100.", "HSE06 relaxation of the perfect supercell, and band edges in the primitive cell, in our DFT code (216 atoms): 15 s on one H100.", "HSE06 electron–phonon couplings with the band edges in our DFT code (217 atoms): 431 s on one H100.", "DD-r²SCAN in our DFT code: both charges' relaxations, the points of both curves, and the searches for lower electronic states (217 atoms): 476 s on one H100.", "DD-r²SCAN relaxation of the perfect supercell, and band edges in the primitive cell, in our DFT code (216 atoms): 18 s on one H100.", "HISS in our DFT code: both charges' relaxations, the points of both curves, and the searches for lower electronic states (217 atoms): 498 s on one H100.", "HISS relaxation of the perfect supercell, and band edges in the primitive cell, in our DFT code (216 atoms): 25 s on one H100.", "r²SCAN in our DFT code: both charges' relaxations, the points of both curves, and the searches for lower electronic states (217 atoms): 2,229 s on 32 vCPUs (AMD EPYC 9755).", "r²SCAN relaxation of the perfect supercell, and band edges in the primitive cell, in our DFT code (216 atoms): 54 s on 32 vCPUs (AMD EPYC 9755)."]}